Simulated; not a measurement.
{"formula": "Rh4PdPt2", "space_group": "R-3m", "property": "plasma frequency and Fermi velocity", "method": {"name": "r²SCAN", "program": "The DFT code and BoltzTraP2 26.3.1", "known_error": "In our tests on 28 metals, its plasma frequencies missed the measured ones by 13% in the median and were mostly too high, most of all in the magnets Fe and FeSn, at 1.7 and 2.6 times the measured."}, "notes": ["BoltzTraP2 interpolated the bands from 4296 irreducible k-points. The sums over the Fermi surface are at 300 K, without spin–orbit coupling. The plasma frequency is Drude's, unscreened. All electrons are taken to have one mean free path λ, which isn't calculated. Correlations that make electrons heavier are left out.", "These are the figures of the magnetic order that is given, and can change much with that order.", "The remaining notes are on the crystal's structure and ground state.", "The magnetic orders were compared without spin–orbit coupling, which is strong on Rh, and can change which is lowest."], "caution": "The crystal's structure or ground state is in some doubt; see the notes after the results.", "values": {"plasma_frequency_eV": 7.23, "rms_fermi_velocity_1e5_m_per_s": 4.49, "resistivity_times_mean_free_path_1e-16_ohm_m2": 4.65, "lowest_plasma_frequency_eV": 6.4, "highest_plasma_frequency_eV": 7.61, "resistivity_times_mean_free_path_along_best_axis_1e-16_ohm_m2": 4.13, "resistivity_times_mean_free_path_along_worst_axis_1e-16_ohm_m2": 6.22, "spin_polarisation_of_current_percent": -9}, "structure": {"cell": {"a": 2.728, "c": 46.787}, "sites": [["Rh", "6c", 0, 0, 0.1439], ["Rh", "6c", 0, 0, 0.2857], ["Pd", "3a", 0, 0, 0], ["Pt", "6c", 0, 0, 0.429]], "relaxed_in": "r²SCAN", "starting_structure": "a calculated one from the Alexandria database"}, "ground_state": {"method": "r²SCAN", "program": "dft", "energy_above_hull_meV_per_atom": 50, "magnetic_order": "ferromagnetic", "kind_of_order_is_decided_in_this_method": false}, "notes_on_the_results": {"notes": ["The plasma frequency is 7.61 eV in the ab plane and 6.40 along c, with a root mean square of 7.23.", "The resistivity times λ is 4.13 × 10⁻¹⁶ Ω m² in the ab plane and 6.22 along c, with a harmonic mean of 4.65.", "The mean plasma frequency is 4.89 eV for the majority spin and 5.33 eV for the minority spin, which add in squares. In these sums the two spins have 0.65 and 0.77 states per eV and atom, with root-mean-square velocities of 4.49 and 4.49 × 10⁵ m/s. With one relaxation time, the current's spin polarisation is 9%, in favour of the minority spin.", "The remaining notes are on the crystal's structure and ground state.", "The magnetic order is undecided, since the lowest states are too close to rank with confidence. DFT often gives a metal weak moments that the real one lacks, so this one's may not be real."]}, "run_times": {"this_property": ["r²SCAN single point with band energies, 20 runs (7 atoms, 1,250 k-points, spin-polarised): from 15 s (bands at 282 k-points) to 37 s (bands at 477 k-points) on 16 vCPUs, summing to 9.6 min.", "BoltzTraP2, band interpolation and Boltzmann transport, 4 runs (7 atoms): from 21 s (37 bands, 80 irreducible k-points) to 43 s (38 bands, 1,500 irreducible k-points) on 4 vCPUs (Intel Xeon), summing to 1.9 min.", "BoltzTraP2, band interpolation and Boltzmann transport (7 atoms, 38 bands, 4,296 irreducible k-points): 1.9 min on 32 vCPUs (Intel Xeon).", "Together these used 3.7 vCPU-hours."]}}